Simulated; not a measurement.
{"formula": "C12H11BrN2O", "space_group": "P-1", "property": "band gap", "method": {"name": "HSE06, without phonons or spin–orbit coupling, but for the values that name the coupling", "program": "dft", "known_error": ""}, "notes": ["HSE06's band edges were sought on its k-mesh, at points where the ground state's bands lie at or near their edges, and where its own levels pointed to a narrower gap. So a place that symmetry doesn't fix is usually taken from those bands, and is only rough.", "Coordinates of k are in the reciprocal axes of the conventional cell."], "values": {"band_gap_eV": 2.92, "gap_type": "indirect", "valence_top_at": "zone-boundary point k = (0.5, 0, −0.5)", "conduction_bottom_at": "zone-boundary point k = (0.5, −0.5, 0)", "least_direct_gap_eV": 3.04, "least_direct_gap_at": "near k = (−0.5, 0.37, 0.07)", "band_gap_with_spin_orbit_eV": 2.92}, "structure": {"cell": {"a": 7.581, "b": 8.906, "c": 8.584, "alpha": 96.39, "beta": 108.57, "gamma": 89.74}, "sites": [["C", "2i", 0.0248, 0.2493, 0.0168], ["C", "2i", 0.0687, 0.1397, 0.892], ["C", "2i", 0.2072, 0.004, 0.7382], ["C", "2i", 0.2443, 0.1157, 0.8689], ["C", "2i", 0.2858, 0.293, 0.5302], ["C", "2i", 0.272, 0.8329, 0.5439], ["C", "2i", 0.3568, 0.4134, 0.652], ["C", "2i", 0.3347, 0.6324, 0.3507], ["C", "2i", 0.407, 0.2095, 0.4668], ["C", "2i", 0.4271, 0.1896, 0.9654], ["C", "2i", 0.402, 0.7533, 0.4749], ["C", "2i", 0.4546, 0.5478, 0.2864], ["H", "2i", 0.0504, 0.3652, -0.0038], ["H", "2i", 0.1128, 0.232, 0.1414], ["H", "2i", 0.1208, 0.7647, -0.0088], ["H", "2i", 0.1383, 0.2648, 0.485], ["H", "2i", 0.1254, 0.7979, 0.4867], ["H", "2i", 0.1868, 0.6036, 0.3064], ["H", "2i", 0.3546, 0.1143, 0.3725], ["H", "2i", 0.425, 0.3118, 0.9612], ["H", "2i", 0.4667, 0.1692, 0.0953], ["H", "2i", 0.4032, 0.453, 0.192], ["H", "2i", 0.4654, 0.8549, 0.0851], ["O", "2i", 0.0229, 0.9629, 0.6862], ["N", "2i", 0.0635, 0.9495, 0.2141], ["N", "2i", 0.3277, 0.9363, 0.6678], ["Br", "2i", 0.1905, 0.5287, 0.7391]], "relaxed_in": "r²SCAN+rVV10", "starting_structure": "a measured one from the Crystallography Open Database"}, "ground_state": {"method": "r²SCAN+rVV10", "program": "dft", "energy_above_hull_meV_per_atom": 306, "band_gap_eV": 2.25, "magnetic_order": "none"}, "notes_on_the_results": {"notes": ["Spin–orbit coupling doesn't change the gap in r²SCAN on this structure, and so is taken not to change HSE06's.", "The remaining notes are on the crystal's structure and ground state.", "Its volume ends 8% smaller than in the measured structure from which it began. The calculation leaves out thermal and zero-point expansion."]}, "run_times": {"this_property": ["HSE06 single point with band energies (54 atoms, 3×3×3 k-mesh, bands at 8 k-points): 27 s on 32 vCPUs (AMD EPYC).", "r²SCAN single point, 2 runs (54 atoms): 5 s (3×3×3 k-mesh) and 19 s (80 k-points) on 16 vCPUs (AMD EPYC).", "r²SCAN single point with band energies, 3 runs (54 atoms, 3×3×3 k-mesh): from 10 s (bands at 53 k-points) to 25 s (bands at 15 k-points) on 16 vCPUs, summing to 59 s.", "r²SCAN+SOC single point with band energies (54 atoms, 3×3×3 k-mesh, with a search for the band edges over many further k-points): 18 s on 16 vCPUs (AMD EPYC).", "Together these used 41 vCPU-minutes.", "Of these, the runs added for a study of the band edges with spin–orbit coupling (methods run: r²SCAN, r²SCAN+SOC) used 27 vCPU-minutes.", "A calculation may also rest on runs that weren't added for it."]}}